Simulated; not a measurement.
{"conductor": "Cu (fcc)", "grain_boundary": "asymmetric 35.4° boundary (1 -4 1)/(-11 -4 5) (Σ27)", "guest": "C", "series": ["C at the asymmetric 35.4° boundary (1 -4 1)/(-11 -4 5) (Σ27) of Cu (fcc)", "2.46 guests per nm² at the asymmetric 35.4° boundary (1 -4 1)/(-11 -4 5) (Σ27) of Cu (fcc)"], "method_of_the_energies": "Plane-wave PAW DFT in our DFT code, at 0 K, without vibrations or spin–orbit coupling. The periodic cell has 236 atoms, and two boundaries about 17 Å apart, which an inversion makes alike. r²SCAN relaxed its atoms (to 0.015 eV/Å, on a coarser mesh, and without the program's test for saddles) and its third vector. The energies are single points on a mesh of 24 k-points in the whole zone, in a single layer along the normal, with a Gaussian smearing of 0.15 eV extrapolated to none, and with the search for lower electronic states on. Those in PBEsol and RPBE are on r²SCAN's structures, scaled evenly to each method's own bulk volume. The plane waves fade out smoothly around 540 eV in r²SCAN, 510 eV in PBEsol and 510 eV in RPBE. The segregation energy is the mean cost of moving a guest to the boundary from the perfect crystal, so a negative one favours the boundary. In the perfect crystal the guest has the lowest of 2 forms that r²SCAN relaxed, in holes that a learned potential proposed or in an atom's place. That cell is fixed, and has 144 sites and 78 k-points. Any of the host's atoms that are gained or lost count at the bulk's energy. The clean boundary has the same cutoffs and k-points.", "method_of_the_resistance": "Landauer transmission at zero bias between two semi-infinite perfect crystals, from plane-wave PAW DFT in our DFT code, in r²SCAN, PBEsol and LAK (the meta-GGA of Lebeda, Aschebrock and Kümmel), all on one structure. The junction's potential comes from a slab of 335 atoms, with about 15 Å or more of each crystal, k-points that span 38 Å or more, a Gaussian smearing of 0.1 eV and no search for lower electronic states. Each crystal's potential comes from a bulk run of its own. The plane waves fade out smoothly around 540 eV in r²SCAN, 510 eV in PBEsol and 570 eV in LAK. The conductance per area, G, is averaged over the electrons' energies at 300 K, with the atoms at rest, and is summed over 72 inequivalent k-points in r²SCAN, on a fixed mesh of 14×10. With G₁ and G₂ the perfect crystals' ballistic conductances, the specific resistance is 1/G − (1/G₁ + 1/G₂)/2, a formula that takes the arriving electrons' directions to be randomised. 1 fΩ m² is 10⁻¹⁵ Ω m². The junction is one boundary of the periodic cell, cut midway to the next on each side, and not relaxed again. The program's second, refined self-consistent run was left out.", "structure_found_by": "The clean boundary is the lowest that r²SCAN relaxed after a search on learned potentials. Each of its repeats was given 2 guests. 2 independent searches, and one more from their best, made 5,668 trials on the learned NEP89 and PET-MAD-XS, many with annealing, that varied the guests' places and the host's atoms. The learned PET-MAD ranked the best, and another learned potential annealed the lowest again. r²SCAN relaxed 7 candidates, and this is the lowest that ended soundly, as the relaxation's mesh ranked them. No larger repeat was tried, and the search kept the boundary to a layer about 10 Å thick. The host could rebuild, so the added resistance includes any change of the host's own form, and the segregation energy any gain that the clean boundary's search had missed.", "tests": "For three lone O and C atoms at such boundaries in Ru and Cu, finer meshes at the boundary changed the segregation energy by at most 0.025 eV (2.5%). A finer sum over k-points, with 15 Å of each crystal in place of 11, changed the added resistance by at most 3% of itself. Thicker grains weren't tested with a guest. Without one, grains about 1.7 times as thick changed the resistance by 7% in MoSi2, by 4% in Cu and by under 2% in seven other conductors. On 15 ordered grain boundaries in 11 conductors, 25 Å of each crystal in the slab changed the resistance by at most 0.5%. As a second code, SIESTA with TBtrans repeated 21 of our smaller general boundaries and faults in PBEsol, on the same structures and by the same formula. Of those, 9 had guests, and all were drawn at random. Our DFT code's whole resistance differed from SIESTA's by a median 0.9%, and by at most 19%.", "lab_check": "We found no usable measurement of what a known amount of an impurity adds to a boundary's resistance. On elemental metals' clean boundaries this method missed its lab check, as in earlier studies, since real polycrystals resisted up to several times as much. These energies haven't been compared with measurements.", "geometry": {"chosen": "At random, from the boundaries with unlike planes on the two sides that fit a small periodic cell, are turned by over 15° and lie over 10° from a symmetric one, leaving out those near Σ3 to Σ11. It stands for a general boundary, but isn't a draw from a real film's.", "lower grain": {"plane": "(1 -4 1)", "along_x": "[1 0 -1]"}, "upper grain": {"plane": "(-11 -4 5)", "along_x": "[1 -4 -1]"}, "disorientation_deg": 35.4, "that_smallest_equivalent_rotation's_axis_from_the_boundary's_normal_deg": 18, "sigma": 27, "largest_strain_of_either_grain_in_the_plane_percent": 0.0, "r²SCAN_lattice_constants_A": [3.576, 3.576, 3.576]}, "doubts": ["Some of these results are doubtful; see the notes after them."], "guests_per_nm2": 2.46, "segregation_energy_eV": {"r²SCAN": -1.28, "PBEsol": -1.23, "RPBE": -1.09}, "resistance": {"r²SCAN": {"specific_resistance_fOhm_m2": 0.349, "conductance_per_fOhm_m2": 0.8107, "perfect_crystal's_ballistic_conductance_per_fOhm_m2": 1.13, "percent_of_channels_reflected": 28.3, "percent_that_must_reflect_for_want_of_a_channel_at_the_same_wavevector_of_this_cell": 3.0, "change_in_the_resistance_on_every_other_k_point_percent": 0.9}, "PBEsol": {"specific_resistance_fOhm_m2": 0.347, "conductance_per_fOhm_m2": 0.8134, "perfect_crystal's_ballistic_conductance_per_fOhm_m2": 1.13, "percent_of_channels_reflected": 28.2, "percent_that_must_reflect_for_want_of_a_channel_at_the_same_wavevector_of_this_cell": 3.0, "change_in_the_resistance_on_every_other_k_point_percent": 0.8}, "LAK": {"specific_resistance_fOhm_m2": 0.356, "conductance_per_fOhm_m2": 0.8053, "perfect_crystal's_ballistic_conductance_per_fOhm_m2": 1.13, "percent_of_channels_reflected": 28.6, "percent_that_must_reflect_for_want_of_a_channel_at_the_same_wavevector_of_this_cell": 3.0, "change_in_the_resistance_on_every_other_k_point_percent": 0.8}}, "its_range_across_methods_as_percent_of_their_mean": 2.4, "resistivity_that_one_such_boundary_across_a_line_every_10_nm_would_add_uOhm_cm": {"r²SCAN": 3.49, "PBEsol": 3.47, "LAK": 3.56}, "the_clean_boundary": {"r²SCAN_energy_J_m2": 1.03, "specific_resistance_fOhm_m2": {"r²SCAN": 0.167, "PBEsol": 0.168, "LAK": 0.171}}, "added_resistance": {"fOhm_m2": {"r²SCAN": 0.182, "PBEsol": 0.18, "LAK": 0.185}, "as_percent_of_the_clean": {"r²SCAN": 109.1, "PBEsol": 107.1, "LAK": 107.8}, "agreement": "Every method has the resistance rise.", "fOhm_m2_on_every_other_k_point": {"r²SCAN": 0.186, "PBEsol": 0.184, "LAK": 0.188}}, "the_boundary": {"about": "In r²SCAN, against the perfect crystal with as many atoms. An atom is disturbed if its dozen or so nearest neighbours lie, as a root mean square, over 0.25 Å from their places on either side. Those counts, the distances and the holes are of the host's atoms alone. A guest's neighbours reach to 1.25 times its shortest bond to another element, allowing for the atoms' sizes.", "guests": [{"height_over_the_boundary's_plane_A": 0.3, "neighbours_A": [["C", 1.35], ["Cu", 1.99], ["Cu", 2.07], ["Cu", 2.08], ["Cu", 2.12], ["Cu", 2.21], ["Cu", 2.25]], "Voronoi_volume_A3": 7.5, "Bader_charge_e": -0.68}, {"height_over_the_boundary's_plane_A": 0.8, "neighbours_A": [["C", 1.35], ["Cu", 1.96], ["Cu", 2.04], ["Cu", 2.06], ["Cu", 2.16], ["Cu", 2.18], ["Cu", 2.36]], "Voronoi_volume_A3": 7.5, "Bader_charge_e": -0.67}], "the_guest_in_the_bulk": {"sort": "an added atom", "neighbours_A": [["Cu", 1.9], ["Cu", 1.91], ["Cu", 1.91], ["Cu", 1.91], ["Cu", 1.91], ["Cu", 1.91]], "Voronoi_volume_A3": 6.9, "Bader_charge_e": -1.01}, "host's_atoms_gained_by_each_repeat": 2, "with_the_guests": {"repeat's_area_A2": 81.4, "excess_volume_A3_per_A2": 0.43, "disturbed_atoms_per_nm2": 46.7, "thickness_of_their_layer_A": 6.4, "change_in_pairs_within_3.05_A_per_nm2": {"Cu–Cu": -17.2}, "shortest_distances_A": {"Cu–Cu": {"here": 2.31, "in_the_bulk": 2.53}}, "roomiest_hole's_distance_to_its_atoms_A": {"here": 2.13, "in_the_bulk": 1.79}}, "clean": {"repeat's_area_A2": 81.4, "excess_volume_A3_per_A2": 0.3, "disturbed_atoms_per_nm2": 46.7, "thickness_of_their_layer_A": 6.3, "change_in_pairs_within_3.05_A_per_nm2": {"Cu–Cu": -11.1}, "shortest_distances_A": {"Cu–Cu": {"here": 2.29, "in_the_bulk": 2.53}}, "roomiest_hole's_distance_to_its_atoms_A": {"here": 1.98, "in_the_bulk": 1.79}}}, "structure": {"repeat_in_the_plane_A": [[7.5851, 0.0, 0.0], [2.5284, 10.727, 0.0]], "lower_crystal": {"fills_the_heights_below_A": -0.211, "vectors_A": [[-2.5284, 0.0, 0.0], [0.0, -10.727, 0.0], [1.2642, -4.1716, 0.4214]], "atoms_A": [["Cu", -3.793, 10.727, 0.0]]}, "atoms_between_A": [["Cu", 1.262, -0.003, -0.005], ["Cu", 3.793, 0.0, 0.0], ["Cu", 6.323, 0.003, 0.005], ["Cu", 7.587, 6.555, 0.418], ["Cu", 5.057, 6.556, 0.427], ["Cu", 2.528, 6.557, 0.429], ["Cu", 3.795, 2.382, 0.847], ["Cu", 6.324, 2.382, 0.854], ["Cu", 1.259, 2.382, 0.857], ["Cu", 7.591, 8.936, 1.253], ["Cu", 5.06, 8.933, 1.259], ["Cu", 2.534, 8.934, 1.262], ["Cu", 6.326, 4.756, 1.674], ["Cu", 3.791, 4.756, 1.679], ["Cu", 1.254, 4.757, 1.684], ["Cu", 2.535, 0.592, 2.11], ["Cu", 5.066, 0.596, 2.122], ["Cu", 7.595, 0.599, 2.125], ["Cu", 8.842, 7.143, 2.527], ["Cu", 6.332, 7.143, 2.527], ["Cu", 3.793, 7.143, 2.536], ["Cu", 2.529, 2.971, 2.961], ["Cu", 5.055, 2.962, 2.967], ["Cu", 7.572, 2.979, 2.991], ["Cu", 8.862, 9.527, 3.355], ["Cu", 3.815, 9.533, 3.36], ["Cu", 6.337, 9.523, 3.359], ["Cu", 5.075, 5.331, 3.75], ["Cu", 2.507, 5.346, 3.764], ["Cu", 7.582, 5.343, 3.809], ["Cu", 3.794, 1.172, 4.23], ["Cu", 1.291, 1.2, 4.242], ["Cu", 6.34, 1.18, 4.265], ["Cu", 5.074, 7.751, 4.615], ["Cu", 2.504, 7.749, 4.632], ["Cu", 7.605, 7.715, 4.662], ["Cu", 1.253, 3.574, 5.083], ["Cu", 3.776, 3.551, 5.096], ["Cu", 6.255, 3.554, 5.135], ["Cu", 2.6, 10.118, 5.429], ["Cu", 7.611, 10.038, 5.448], ["Cu", 5.097, 10.12, 5.501], ["Cu", 3.825, 5.942, 5.736], ["Cu", 6.314, 5.943, 5.885], ["Cu", 8.875, 5.966, 5.94], ["Cu", 4.986, 1.739, 6.323], ["Cu", 7.671, 1.828, 6.384], ["Cu", 2.556, 1.746, 6.427], ["Cu", 3.753, 8.363, 6.684], ["Cu", 6.305, 8.239, 6.755], ["Cu", 8.857, 8.245, 6.951], ["Cu", 2.418, 4.134, 7.158], ["Cu", 7.481, 4.217, 7.178], ["Cu", 6.429, 0.008, 7.335], ["Cu", 4.971, 4.34, 7.375], ["Cu", 6.446, 10.439, 7.609], ["Cu", 1.433, 0.015, 7.724], ["Cu", 3.305, 6.352, 7.971], ["Cu", 6.173, 2.351, 8.293], ["Cu", 6.207, 6.444, 8.322], ["Cu", 8.53, 6.099, 8.405], ["Cu", 1.068, 2.589, 8.729], ["Cu", 4.686, 8.314, 8.865], ["C", 3.531, 4.451, 8.871], ["Cu", 3.361, 1.553, 9.008], ["Cu", 2.393, 9.417, 9.013], ["Cu", 7.597, 8.427, 9.2], ["C", 2.825, 3.405, 9.363], ["Cu", 5.463, 0.235, 9.418], ["Cu", 6.862, 4.397, 9.562], ["Cu", 4.573, 5.786, 9.92], ["Cu", 2.4, 7.301, 9.996], ["Cu", 5.833, 10.041, 10.09], ["Cu", 1.169, 0.525, 10.169], ["Cu", 4.745, 3.317, 10.388], ["Cu", 6.837, 2.006, 10.526], ["Cu", 2.268, 4.938, 10.624], ["Cu", 7.838, 6.346, 10.778], ["Cu", 5.822, 7.636, 10.939], ["Cu", 3.759, 8.988, 11.142], ["Cu", 2.417, 2.473, 11.267], ["Cu", 9.265, 10.325, 11.313], ["Cu", 4.561, 1.084, 11.435], ["Cu", 7.94, 3.859, 11.707], ["Cu", 5.873, 5.219, 11.853], ["Cu", 3.722, 6.638, 12.034], ["Cu", 9.183, 8.018, 12.146], ["Cu", 7.109, 9.389, 12.148], ["Cu", 2.478, 0.083, 12.338], ["Cu", 0.436, 1.437, 12.529], ["Cu", 5.845, 2.85, 12.65], ["Cu", 3.717, 4.221, 12.681], ["Cu", 1.594, 5.645, 12.909], ["Cu", 7.083, 7.035, 13.086], ["Cu", 5.017, 8.424, 13.23], ["Cu", 2.914, 9.785, 13.393], ["Cu", 5.853, 0.46, 13.484], ["Cu", 3.705, 1.875, 13.589], ["Cu", 1.645, 3.246, 13.726], ["Cu", 7.109, 4.637, 13.946], ["Cu", 4.994, 6.02, 14.074], ["Cu", 2.887, 7.422, 14.235], ["Cu", 8.352, 8.819, 14.338], ["Cu", 6.268, 10.208, 14.452], ["Cu", 1.64, 0.853, 14.627], ["Cu", 7.119, 2.249, 14.74], ["Cu", 4.987, 3.643, 14.866], ["Cu", 2.884, 5.032, 14.999], ["Cu", 8.362, 6.432, 15.181], ["Cu", 6.256, 7.819, 15.335], ["Cu", 4.168, 9.205, 15.484], ["Cu", 9.638, 10.597, 15.609], ["Cu", 4.992, 1.267, 15.708], ["Cu", 2.886, 2.652, 15.85], ["Cu", 8.38, 4.038, 16.009], ["Cu", 6.262, 5.43, 16.173], ["Cu", 4.159, 6.824, 16.323], ["Cu", 2.044, 8.224, 16.459], ["Cu", 7.522, 9.61, 16.577], ["Cu", 2.891, 0.269, 16.72]], "upper_crystal": {"fills_the_heights_above_A": 16.79, "vectors_A": [[7.5851, 0.0, 0.0], [2.5284, 10.727, 0.0], [-2.107, 1.3905, 0.1405]], "atoms_A": [["Cu", 2.891, 0.269, 16.72]]}}, "notes_on_the_results": {"doubts": ["The host has changed its form, which the added resistance includes. With the guests taken out again, r²SCAN relaxes it to 0.08 eV a repeat above the clean form, where it has 0.168 fΩ m² against the clean form's 0.167."]}, "run_times": ["search for the boundary's low forms, on the learned potentials NEP89, PET-MAD-XS and PET-MAD, 3 runs: 3,685 to 3,710 s each on 32 vCPUs (AMD EPYC, Intel Xeon).", "anneals by molecular dynamics, and relaxations with a learned potential, and not DFT (234 atoms): 372 s on one shared H100.", "r²SCAN relaxation of a form of the boundary, in our DFT code, 7 runs (230 to 236 atoms): 236 to 706 s each on 16 vCPUs (AMD EPYC, Intel Xeon, Intel Xeon 6975P-C).", "r²SCAN single points of the grains' perfect crystals, in our DFT code, 2 runs (1 atoms): 10 to 14 s each on one H200.", "r²SCAN relaxation of the clean boundary, in our DFT code (228 atoms): 11 s on one H200.", "relaxations of the guest in the perfect crystal's holes, on the learned potential PET-MAD (145 atoms): 98 s on 32 vCPUs (AMD EPYC).", "r²SCAN relaxation of the guest in the perfect crystal, in our DFT code, 2 runs (144 to 145 atoms): 13 to 19 s each on one H200.", "r²SCAN single point of the perfect supercell, in our DFT code (144 atoms): 45 s on 16 vCPUs (AMD EPYC).", "r²SCAN single point of the guest in the perfect crystal, in our DFT code (145 atoms): 86 s on one H200.", "r²SCAN single point of the perfect supercell, in our DFT code (144 atoms): 127 s on one H200.", "PBEsol relaxation of the bulk, in our DFT code (1 atoms): 6 s on 16 vCPUs (AMD EPYC).", "PBEsol single point of the guest in the perfect crystal, in our DFT code (145 atoms): 51 s on one H200.", "PBEsol single point of the perfect supercell, in our DFT code (144 atoms): 35 s on one H200.", "RPBE relaxation of the bulk, in our DFT code (1 atoms): 6 s on 16 vCPUs (AMD EPYC).", "RPBE single point of the guest in the perfect crystal, in our DFT code (145 atoms): 93 s on one H200.", "RPBE single point of the perfect supercell, in our DFT code (144 atoms): 41 s on one H200.", "r²SCAN single point of the bicrystal with its guests, in our DFT code (236 atoms): 2,261 s on 32 vCPUs (Intel Xeon).", "PBEsol single point of the bicrystal with its guests, in our DFT code, in which at least one calculation stopped for want of memory: 1,354 s on 32 vCPUs (AMD EPYC 9755).", "PBEsol single point of the bicrystal with its guests, in our DFT code (236 atoms): 44 s on one H100.", "PBEsol single points of the grains' perfect crystals, in our DFT code (1 atoms): 10 s on one H200.", "RPBE single point of the bicrystal with its guests, in our DFT code, in which at least one calculation stopped for want of memory: 1,530 s on 32 vCPUs (AMD EPYC 9755).", "RPBE single point of the bicrystal with its guests, in our DFT code (236 atoms): 53 s on one H100.", "RPBE single points of the grains' perfect crystals, in our DFT code (1 atoms): 10 s on one H200.", "r²SCAN single point of the bicrystal, in our DFT code (228 atoms): 74 s on one H200.", "PBEsol single point of the bicrystal, in our DFT code (228 atoms): 44 s on one H200.", "RPBE single point of the bicrystal, in our DFT code (228 atoms): 41 s on one H200.", "r²SCAN transmission in our DFT code, 2 runs (333 to 335 atoms): 243 to 248 s each on one H100.", "PBEsol transmission in our DFT code (335 atoms): 195 s on one H100.", "LAK transmission in our DFT code (335 atoms): 284 s on one H100.", "r²SCAN transmission in our DFT code (331 atoms): 204 s on one H200.", "PBEsol transmission in our DFT code (331 atoms): 165 s on one H200.", "LAK transmission in our DFT code (331 atoms): 230 s on one H200.", "r²SCAN relaxation of the boundary with its guests taken out again, in our DFT code (232 atoms): 437 s on 16 vCPUs (Intel Xeon)."]}